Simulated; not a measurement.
{"formula": "Ba3Pt2Sb3", "space_group": "Cmcm", "property": "relaxed structure and formation energy", "method": {"name": "r²SCAN+rVV10", "program": "our DFT code"}, "notes": ["A learned potential took the relaxation's first steps, and DFT finished it. No distortion of lower symmetry was looked for, except any that an order of spins or orbitals brings, so the crystal may be unstable against one.", "The values with spin–orbit coupling rest on a further run, with no atom moved. All the others leave it out. In our tests on six compounds, our DFT code and VASP differed by 0.01 eV per atom on average in the coupling's effect on the formation energy.", "The hull is built from a list of measured and predicted phases of these elements, in the same method. Most of those were relaxed by a learned potential and then loosely by DFT, which in a few left the potential's cell as it was.", "In our tests the cohesive energies of 22 transition metals missed by 0.4 eV per atom on average, and a compound carries its elements' errors in proportion.", "The states at the Fermi level are averaged over about 0.1 eV.", "A label such as Ba1 counts that element's sites, in the structure's order.", "The formation energy is relative to bcc Ba, fcc Pt and rhombohedral Sb."], "values": {"formation_energy_eV_per_atom": -1.053, "energy_above_hull_meV_per_atom": 61, "cohesive_energy_eV_per_atom": 4.47, "band_gap_eV": 0.0, "states_at_fermi_level_per_eV_per_atom": 0.4, "unenhanced_sommerfeld_coefficient_mJ_per_K2_per_mol_of_atoms": 0.95, "density_g_per_cm3": 8.08, "volume_Å3_per_atom": 29.98, "magnetic_order": "none", "formation_energy_with_spin_orbit_eV_per_atom": -1.038, "band_gap_with_spin_orbit_eV": 0.0, "states_at_fermi_level_with_spin_orbit_per_eV_per_atom": 0.41, "dimensions_of_bonding": 3, "is_polar": false, "nearest_neighbours_Å": {"Pt–Sb": 2.68, "Ba–Sb": 3.4, "Ba–Pt": 3.49}, "neighbours": {"Ba1": "5 Sb (2 at 3.40, 2 at 3.44 and 1 at 3.80 Å), 4 Pt at 3.54 Å and 6 Ba (4 at 4.25 and 2 at 4.35 Å)", "Ba2": "4 Pt (2 at 3.49, 1 at 3.68 and 1 at 3.85 Å), 7 Sb at 3.49 to 3.84 Å and 4 Ba (1 at 3.84, 2 at 4.25 and 1 at 4.35 Å)", "Pt": "4 Sb (2 at 2.68, 1 at 2.75 and 1 at 2.81 Å) and 5 Ba (2 at 3.49, 2 at 3.54 and 1 at 3.68 Å)", "Sb1": "2 Pt at 2.81 Å (120° apart) and 7 Ba (2 at 3.40, 4 at 3.54 and 1 at 3.80 Å)", "Sb2": "3 Pt (2 at 2.68 and 1 at 2.75 Å), 6 Ba at 3.44 to 3.84 Å and 2 Sb at 3.56 Å"}, "lowest_mixture_of_other_formulas": [{"formula": "BaPtSb", "space_group": "P-6m2", "share_of_atoms": 0.675, "formation_energy_eV_per_atom": -1.071, "structure_is_from": "the Materials Project"}, {"formula": "Ba5Sb4", "space_group": "Cmce", "share_of_atoms": 0.225, "formation_energy_eV_per_atom": -1.316, "structure_is_from": "the Materials Project"}, {"formula": "BaPtSb2", "space_group": "Cmcm", "share_of_atoms": 0.1, "formation_energy_eV_per_atom": -0.946, "structure_is_by_analogy": true}], "energy_above_that_mixture_meV_per_atom": 61}, "structure": {"cell": {"a": 4.691, "b": 12.518, "c": 16.338}, "sites": [["Ba", "4c", 0, 0.1382, 0.25], ["Ba", "8f", 0, 0.4288, 0.1041], ["Pt", "8f", 0, 0.2772, 0.6009], ["Sb", "4c", 0, 0.835, 0.25], ["Sb", "8f", 0, 0.1566, 0.0399]], "relaxed_in": "r²SCAN+rVV10", "before_relaxation": {"source": "a calculated one from the Alexandria database", "space_group": "Cmcm", "cell": {"a": 4.737, "b": 12.699, "c": 16.576}, "sites": [["Ba", "4c", 0, 0.1386, 0.25], ["Ba", "8f", 0, 0.4264, 0.1048], ["Pt", "8f", 0, 0.2777, 0.6011], ["Sb", "4c", 0, 0.8331, 0.25], ["Sb", "8f", 0, 0.1564, 0.0391]]}}, "notes_on_the_results": {"notes": ["Another structure of this formula, one from Alexandria in space group Cmcm too but with its atoms arranged differently, lies 34 meV per atom below the crystal. That structure has a formation energy of −1.087 eV per atom and 31.2 Å³ per atom, and is listed with 16 atoms in its primitive cell. On its own mesh of k-points, that structure's gap is zero in r²SCAN+rVV10.", "No lower state came from starting with parallel or opposed spins."], "on_the_method": {"known_error": "On compounds with a large volume per atom in our tests, it missed measured formation enthalpies by 0.06 eV per atom and volumes by 1.7% on average. Its competing phases and elements may have used any of our builds. Put on one zero, their energies agreed within 0.13 meV per atom in nine of ten, but about one magnetic run in fifty ended in another state."}}, "run_times": {"relaxation_and_ground_state": ["The learned potential PET-MAD, first guess at the structure, which DFT may not use (16 atoms): 13 s on 4 vCPUs (AMD EPYC).", "Our DFT code, r²SCAN+rVV10 single point (16 atoms, 24 k-points, spin-polarised): 56 s on 4 vCPUs (Intel Xeon).", "Our DFT code, r²SCAN+rVV10 single point, 10 runs: from 11 s (16 atoms, 96 k-points, light settings) to 35 s (32 atoms, 48 k-points, spin-polarised, light settings) on 16 vCPUs (Intel Xeon), summing to 3.9 min.", "Our DFT code, r²SCAN+rVV10 relaxation (16 atoms, 96 k-points, 6 steps): 29 s on 16 vCPUs (Intel Xeon).", "Our DFT code, r²SCAN+rVV10 single point with band energies (16 atoms, 120 k-points, bands at 112 k-points): 50 s on 16 vCPUs (Intel Xeon).", "Our DFT code, r²SCAN+rVV10 single point with density of states (16 atoms, 54 k-points, 432-point k-mesh for the density of states): 24 s on 16 vCPUs (Intel Xeon).", "Our DFT code, r²SCAN+rVV10+SOC single point with density of states (16 atoms, 54 k-points, 432-point k-mesh for the density of states): 62 s on 16 vCPUs (Intel Xeon).", "Together these used 1.8 vCPU-hours."]}}